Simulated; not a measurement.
{"formula": "LiLa2SbO6", "space_group": "P2_1/c", "property": "dielectric response", "method": {"name": "r²SCAN perturbation theory, at 0 K", "program": "dft", "known_error": "In our tests against measurements, in r²SCAN, electronic permittivities of main-group and closed-shell compounds were typically 4% too high (65 crystals), and static ones from 20 to 40 were 16% off (20, mostly measured at room temperature)."}, "notes": ["The indices and the reflectance, at normal incidence, hold well below the gap and above the vibrations, and the polarisability is by Clausius and Mossotti's relation. A single permittivity is a mean over directions, and the single index and the reflectance follow from the mean electronic permittivity. The principal indices are listed lowest first, and the birefringence is their spread.", "Tensors have x along a and y in the plane of a and b, and a Born tensor is that of the atom at its site's listed position, with a row for each direction of the field. An element's sites are numbered in the structure's order.", "The listed frequencies are harmonic, at Γ and transverse, with each degenerate set given once. Stability away from Γ wasn't calculated.", "The values leave out spin–orbit coupling.", "The remaining notes are on the crystal's structure and ground state.", "The gap in r²SCAN is typically 20 to 30% too narrow, by our tests."], "values": {"static_permittivity": 21.4, "electronic_permittivity": 4.14, "ionic_permittivity": 17.2, "refractive_index": 2.04, "principal_refractive_indices": [2.018, 2.034, 2.054], "birefringence": 0.036, "reflectance_below_the_gap": 0.116, "electronic_polarisability_Å3_per_formula_unit": 15.7, "static_permittivity_tensor": [[21.7, 0, 0.1], [0, 21.8, 0], [0.1, 0, 20.6]], "electronic_permittivity_tensor": [[4.21, 0, 0.04], [0, 4.14, 0], [0.04, 0, 4.08]], "born_charges_e": [{"site": "Li", "mean": 1.24, "tensor": [[1.23, 0.05, -0.05], [0, 1.25, 0.05], [0.01, 0.03, 1.25]]}, {"site": "La", "mean": 4.18, "tensor": [[4.36, 0.28, 0.17], [0.08, 4.19, 0.01], [-0.1, 0.18, 4.0]]}, {"site": "Sb", "mean": 4.24, "tensor": [[4.26, -0.07, -0.28], [0.44, 4.17, -0.2], [0.5, 0.06, 4.28]]}, {"site": "O1", "mean": -2.3, "tensor": [[-2.47, -0.12, -0.1], [-0.12, -2.12, 0.09], [-0.18, -0.01, -2.3]]}, {"site": "O2", "mean": -2.31, "tensor": [[-2.07, 0.07, -0.22], [0.04, -2.58, -0.34], [-0.26, -0.33, -2.27]]}, {"site": "O3", "mean": -2.32, "tensor": [[-2.58, 0.35, 0.31], [0.27, -2.2, 0.15], [0.29, 0.14, -2.19]]}], "infrared_active_frequencies_cm-1": [75, 101, 102, 150, 156, 157, 171, 176, 180, 254, 257, 266, 278, 289, 300, 300, 314, 318, 319, 328, 336, 364, 371, 374, 410, 455, 489, 584, 585, 594, 596, 605, 623], "permittivity_that_each_adds": [0.62, 0.05, 0.26, 3.58, 2.61, 2.83, 0.73, 0.01, 0.58, 0.09, 0.06, 0.06, 0.17, 0.35, 0.25, 0.01, 0.47, 0.84, 0.79, 0.43, 0.3, 0.24, 0.66, 0.73, 0.13, 0.0, 0.01, 0.04, 0.14, 0.11, 0.0, 0.11, 0.01], "other_optical_frequencies_cm-1": [91, 100, 125, 130, 139, 158, 163, 191, 203, 230, 275, 282, 357, 386, 413, 419, 421, 468, 505, 512, 533, 597, 658, 660], "highest_polar_longitudinal_frequency_cm-1": 668}, "structure": {"cell": {"a": 5.625, "b": 5.734, "c": 9.744, "beta": 125.01}, "sites": [["Li", "2a", 0, 0, 0], ["La", "4e", 0.2383, 0.0452, 0.749], ["Sb", "2d", 0.5, 0, 0.5], ["O", "4e", 0.1725, 0.1969, 0.4549], ["O", "4e", 0.2566, 0.718, 0.4507], ["O", "4e", 0.349, 0.0264, 0.2598]], "relaxed_in": "r²SCAN", "starting_structure": "a measured one from the Crystallography Open Database"}, "ground_state": {"method": "r²SCAN", "program": "dft", "energy_above_hull_meV_per_atom": 0, "magnetic_order": "none"}, "notes_on_the_results": {"notes": ["Of the 17.2 that the ions add to the mean permittivity, 3.58 comes from the vibration at 150 cm⁻¹ (kinetic energy 43% La, 32% O and 25% Sb), 2.83 from that at 157 cm⁻¹ (37% Sb, 36% La and 27% O) and 2.61 from that at 156 cm⁻¹ (39% Sb, 34% La and 26% O). The lowest vibration that adds 0.1 or more is at 75 cm⁻¹ (73% La, 16% Sb and 10% O), and adds 0.62. The polar vibrations' mean frequency, weighted by what each adds and taken over inverse squares, is 167 cm⁻¹.", "The lowest optical vibration's kinetic energy is 73% La, 16% Sb and 10% O, and the highest one's 100% O.", "The structure's symmetry forbids piezoelectricity."]}, "run_times": {"this_property": ["r²SCAN DFPT Γ-point phonons, permittivity and Born charges with their ground state (20 atoms, 36 k-points, further k-points of its own for the field's response): 40 s on 16 vCPUs (AMD EPYC)."]}}